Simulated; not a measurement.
{"formula": "BaAg2O2", "space_group": "I4_1/amd", "property": "point defect", "of": {"defect": "O vacancy"}, "method": {"name": "r²SCAN supercell at one k-point, searched from several starting structures in PBEsol, corrected for its size, and set against HSE06's band edges", "program": "VASP 6.6.1, with our DFT code for the band edges and the permittivity, and pydefect 0.10.1 for the correction", "known_error": "Seven anion vacancies' levels were 0.6 eV from measured ones on average; formation energies were 0.5 eV off for Schottky and Frenkel pairs, nearly all in halides, and a like calculation of neutral oxygen vacancies was 0.8 eV off."}, "notes": ["Charges from +2 to −4 were calculated, in a supercell of 50 atoms whose images lie 10.7 Å apart. There, at one mean-value k-point, away from Γ, VASP relaxed 19 defect structures with PBEsol, and then, with r²SCAN, the best at each charge that the defect held. A relaxation stops, often at its first step in the second functional, once it is predicted to gain under 4 meV more in the first or 8 meV in the second, and that gain is counted. One that runs out of steps may have up to 50 meV left. The size correction (after Kumagai and Oba) uses a static permittivity of 10.4 to 19.9 by axis.", "The remaining notes are on the crystal's structure and ground state.", "r²SCAN puts Cu's and Ag's filled d levels too high, so such a compound's gap is typically 0.8 to 1.5 eV too narrow, and can close."], "caution": "Some of these results are doubtful; see the notes after them.", "values": {"host_band_gap_eV": 3.06, "stable_charges": [2, 1, 0, -2], "transition_levels": [{"charges": "+2/+1", "above_valence_band_eV": 0.58, "below_conduction_band_eV": 2.48}, {"charges": "+1/0", "above_valence_band_eV": 1.16, "below_conduction_band_eV": 1.9}, {"charges": "0/-2", "above_valence_band_eV": 2.97, "below_conduction_band_eV": 0.09}], "formation_energy_with_fermi_level_at_valence_band_top_eV": {"+2": 0.57, "+1": 1.15, "0": 2.31, "-1": 5.4, "-2": 8.24, "-3": 11.34, "-4": 14.48}, "formation_energy_with_fermi_level_in_mid_gap_eV": 2.31, "growth_for_these_energies": {"chemical_potentials_from_elements_at_0_K_eV": {"O": -0.7}, "in_equilibrium_with": ["the phases into which the crystal would decompose, in its place", "elemental Ag", "solid BaAgO₂ from the Materials Project", "solid Ba₂AgO₃ (structure by analogy)"]}, "unpaired_electrons": {"+2": 0, "+1": 1, "0": 0, "-2": 0}, "capture_of_a_carrier": {"charge_before": 1, "captures": "electron", "zero_phonon_line_eV": 1.9, "relaxation_energy_eV": 0.35, "mean_phonon_energy_meV": 32, "huang_rhys_factor": 11.1, "classical_barrier_to_nonradiative_capture_eV": 1.7, "emission_peak_if_radiative_eV": 1.55, "emission_width_at_300_K_eV": 0.34}}, "structure": {"origin_choice": 2, "cell": {"a": 5.856, "c": 10.813}, "sites": [["Ag", "8c", 0, 0, 0], ["Ba", "4b", 0, 0.25, 0.375], ["O", "8e", 0, 0.25, 0.1363]], "relaxed_in": "r²SCAN", "starting_structure": "a calculated one from the Materials Project"}, "ground_state": {"method": "r²SCAN", "program": "our DFT code", "energy_above_hull_meV_per_atom": 17, "magnetic_order": "none"}, "notes_on_the_results": {"notes": ["Aligned by the mean electrostatic potential, HSE06's valence-band top lies 0.65 eV below r²SCAN's, and its conduction-band bottom 0.27 eV above r²SCAN's, whose gap is 2.13 eV with the supercell's settings. Unless it is said below, a deep level stays put while those edges move, so its depth changes by that edge's shift.", "The level (0/−2) takes more than one electron at once (negative U), and there the charge −1 lies 0.12 eV higher.", "At a charge of +2, its 2 nearest Ag (at first 2.08 Å away) move about 0.2 Å outwards. At a charge of +1, with one unpaired electron and 40% of the atoms' spin on two Ag and one O, its 2 nearest Ag (at first 2.08 Å away) move about 0.3 Å inwards. At a charge of 0, its 2 nearest Ag (at first 2.08 Å away) move about 0.35 Å inwards. At a charge of −2, one Ag atom nearby moves 1.2 Å towards the site, and then has 2 O at 2.24 to 2.66 Å and 1 Ag at 2.71 Å, while one other Ag atom moves 0.7 Å towards the site.", "At a charge of −4 it or the atoms near it can rearrange, but the best such structure that was found misses being stable by 0.12 eV where it comes nearest: its 2 nearest Ag (at first 2.08 Å away) move about 0.2 Å inwards.", "By these energies the crystal can't form from O₂ at 1000 K and 1 bar (−1.10 eV for O), so, of the growths that its competing phases allow, the one that needs the least of that gas is taken, whether or not it is the best. These energies put the crystal 17 meV per atom above its competing phases of other formulas, which is within the functional's error, so it is taken as level with them, which narrows the chemical potentials' range or fixes them.", "At a charge of +1 the defect can capture an electron from the conduction-band bottom, which frees 1.90 eV. The atoms then move, by 2.5 amu^½ Å in mass-weighted distance, and give 0.35 eV to phonons, so the emission peaks at 1.55 eV. Of that relaxation, 0.22 eV is the correction for the cell's size, mostly for the ions' polarisation beyond it. The motion and its forces are only those within the cell. By the forces that set off that motion, the phonons' mean energy is 32 meV, and so the Huang–Rhys factor is 11. That makes the band 0.25 eV wide at half its height in the cold, and 0.34 eV at 300 K. The two states' parabolas cross 1.7 eV up, which is the classical barrier to capture without light. Any error in HSE06's gap passes into these energies. Stiff modes rule the phonons' mean energy, so the Huang–Rhys factor is a lower bound. In our tests in GaN, this method's emission peaks were 0.15 to 0.9 eV too low.", "That near the conduction-band bottom, and at so high a charge, (0/−2) may not lie in the gap at all, given the error of the correction for the cell's size.", "At a charge of −3, where it isn't stable, the last carriers may be the band's own, which only so small a cell holds near the defect. The size correction reaches 1.8 eV, so the energy at a charge of −4 is less sure. The level (+2/+1) lies inside r²SCAN's own valence band, and would leave the gap if it moved with that edge to HSE06's. The level (0/−2) lies inside r²SCAN's own conduction band, and would leave the gap if it moved with that edge to HSE06's. Only the nearest neighbours are listed, so longer bonds may be left out. HSE06 often makes so wide a gap too narrow, by a few tenths of an eV or, in the widest, by over 2 eV, so levels may lie further from one edge or both than is given, and one just inside the true gap may be missed. The edges' error also passes into the formation energies of charged states, and of those with a shallow or localised carrier."]}, "run_times": {"this_property": ["Our DFT code, r²SCAN single point (10 atoms, 75 k-points): 5 s on 4 vCPUs (Intel Xeon Platinum 8488C).", "Our DFT code, HSE06 single point (10 atoms, 75 k-points): 20 s on 16 vCPUs (AMD EPYC).", "Our DFT code, r²SCAN single point with band energies (10 atoms, 5×5×5 k-mesh, bands at 4 k-points): 8 s on 4 vCPUs (AMD EPYC).", "Our DFT code, r²SCAN DFPT Γ-point phonons, permittivity and Born charges with their ground state (10 atoms, 75 k-points, further k-points of its own for the field's response): 18 s on 16 vCPUs (AMD EPYC).", "pydefect, finite-size charge corrections, 23 runs: 2 to 3 s each on 4 vCPUs, summing to 61 s.", "Its runs, timed or not, include those on the perfect crystal, and any on an element, but not those behind its hull of competing phases."]}}